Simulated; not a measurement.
{"material": "amorphous SiO₂/largely crystalline HfO₂ with an oxide layer of 75% Tc and 25% Na", "family": "dipole layers between amorphous silica and largely crystalline hafnia", "design": {"dopant": "Na", "codopant": "Tc", "share": 75}, "added_cations_1e14_per_cm2": {"Na": 1.81, "Tc": 5.44}, "method": "Learned potentials made this structure. NEP89 quenched the two films, and PET-MAD relaxed them, and then, with every mass set to 25 u, melted the middle of the stack at 5000 K, held it at 3200 K for 4.5 ps, cooled it to 1400 K in 9 ps and then to 100 K, and relaxed it. r²SCAN at 500 eV (PAW, Γ point, dipole correction) then relaxed it for up to 12 steps, towards 0.12 eV/Å. Atoms tagged 0 stayed where the potentials put them, and those tagged 2 moved as one body. The undoped stacks' and crystalline oxides' values were calculated beforehand in the DFT code, with the same PAW files. A threshold shift is the vacuum step of a blank, which is the same stack with a layer of HfO₂, less this stack's. In trials with Tc alone, no chain of bonds joined the silica to the hafnia in 8 of 11 cells. The shift of such a cell is that of two separate faces with the oxide between them, and not of a bonded gate stack.", "check_against_measurements": "This method missed its check: for six elements, differences between mean shifts were 0.32 V off, where 0.25 was allowed and predicting no change gives 0.44. That supports a large change's direction, and not its size. The other quantities are unchecked. No measured shift was compared for Na. No measured shift was compared for Tc.", "limits": "There is no silicon channel, gate metal or fixed charge, and the layer was put at the interface by hand. The potentials have no explicit long-range electrostatics. PET-MAD's energies favour large dipoles more than r²SCAN's do, so it probably exaggerates differences between layers. The slab's free faces can set its gap. The melt's height is fixed by an assumed volume for each oxide, which the added thickness mostly repeats.", "note": "This is one small glass. Its step scatters from glass to glass by 0.6 to 1.2 V, depending on the layer, so only the mean of many is a prediction. A state's shares are as the DFT code divides it among the atoms, and another division would give other shares.", "zero_of_the_shifts": "The blank only adds HfO₂ to HfO₂, which should shift nothing, yet its vacuum step lies 0.26 ± 0.05 V from that of the stack with no layer, for an unknown cause. So the zero of these shifts is unsure by about that much, and those from the blank were mostly more negative than the measured ones.", "r2SCAN": {"vacuum_step_hafnia_less_silica_eV": -0.536, "slab_gap_eV": 1.601, "highest_filled_state_shares": {"O": 0.95, "Si": 0.0, "Hf": 0.05, "Tc": 0.0, "Na": 0.0}, "lowest_empty_state_shares": {"O": 0.48, "Si": 0.0, "Hf": 0.02, "Tc": 0.5, "Na": 0.01}, "threshold_shift_V": -0.566, "largest_force_left_eV_per_angstrom": 0.08, "dopants": {"Na": {"effective_coordination_number": 4.7, "oxygen_bond_angstrom": 2.418, "share_of_its_oxygens_on_Si": 0.0, "share_of_its_oxygens_on_Hf": 0.5}, "Tc": {"effective_coordination_number": 3.86, "oxygen_bond_angstrom": 1.715, "share_of_its_oxygens_on_Si": 0.08, "share_of_its_oxygens_on_Hf": 0.32}}, "Si_O_Si_bridges": 47, "oxygens_on_one_Si": 2, "O_O_bonds": 0}, "structure_from_the_learned_potentials": {"cell_angstrom": [10.5, 10.5, 31.0], "elements": "O Si O Si O O Si Si O Si O Si O O O O Si O O O O Si Si O O O Si O O O O O Si O O O O Si O O O O Si O O Si Si Si O O O Si O O Si O O O O O O Si Si O O O O O Si Si Si Si O O O O O Hf O Hf O Hf O O O O Hf O O O Hf O O O Hf Hf O O O O O Hf O O O Hf O O O O O Hf Hf Hf Hf Hf Hf O O Hf O O O O Hf Hf O Hf O O Hf O Hf O O O O Hf Hf Hf O O O O Tc O O O Tc O O O Tc Na O Na O O Tc O O O O O O O Tc Tc O O O O O O", "tags": "110001111000001110101000011001101010100010010100000011001001111111111100121211121111221212211211111221221222122112122122212212122222111122121211111111111111111111111111111111", "positions_angstrom": [[2.335, 10.416, 12.929], [6.926, 2.209, 11.029], [5.775, 4.204, 5.366], [0.482, 7.724, 6.009], [7.397, 4.171, 7.376], [2.82, 3.749, 9.789], [5.544, 10.355, 10.61], [4.328, 7.977, 11.583], [6.957, 3.454, 12.03], [7.151, 4.893, 5.929], [1.87, 5.605, 8.244], [2.647, 4.184, 8.255], [4.549, 8.046, 6.267], [10.038, 4.964, 7.24], [6.984, 2.611, 9.464], [7.016, 5.294, 10.262], [6.366, 6.604, 9.617], [0.224, 9.252, 5.464], [7.602, 7.655, 9.514], [6.677, 8.81, 7.38], [5.599, 1.325, 11.247], [1.114, 0.074, 5.917], [10.056, 5.0, 5.609], [2.691, 8.866, 8.17], [0.391, 0.531, 7.285], [1.215, 4.715, 11.71], [2.6, 3.883, 11.381], [0.072, 7.45, 7.584], [1.223, 1.496, 5.136], [10.24, 5.816, 9.779], [0.27, 1.19, 11.993], [8.544, 4.627, 5.105], [2.95, 9.515, 9.627], [0.797, 4.043, 5.129], [2.574, 2.344, 11.895], [3.434, 2.932, 5.42], [6.914, 10.116, 9.782], [5.918, 7.465, 6.898], [4.088, 4.281, 7.519], [10.306, 6.548, 5.127], [2.972, 8.352, 10.777], [8.363, 1.619, 7.47], [0.286, 5.98, 8.265], [9.805, 3.334, 10.668], [2.669, 10.062, 5.97], [7.362, 4.991, 11.823], [9.507, 0.617, 8.093], [7.537, 9.067, 8.725], [5.611, 6.534, 8.19], [2.092, 7.518, 5.957], [8.942, 9.605, 8.197], [4.738, 3.371, 6.323], [8.226, 1.352, 11.476], [9.96, 1.086, 9.537], [7.131, 2.637, 7.86], [1.788, 3.089, 7.382], [8.955, 5.323, 12.048], [5.706, 2.26, 7.093], [6.842, 6.506, 5.961], [6.305, 5.741, 12.809], [4.408, 10.198, 9.479], [9.684, 1.748, 10.949], [4.701, 5.604, 13.038], [5.192, 7.038, 10.615], [3.88, 4.626, 12.041], [5.214, 9.319, 11.82], [4.063, 7.111, 12.926], [2.021, 0.189, 10.279], [1.84, 0.915, 11.731], [10.201, 4.843, 11.083], [1.808, 2.898, 5.745], [3.081, 8.616, 6.605], [1.731, 8.355, 18.387], [2.016, 9.024, 25.891], [10.233, 2.851, 19.263], [5.516, 9.022, 25.887], [3.896, 5.329, 20.256], [0.283, 6.756, 21.828], [10.29, 0.497, 17.734], [3.767, 2.624, 25.453], [1.986, 0.196, 22.272], [6.144, 1.585, 18.67], [7.48, 0.506, 20.141], [7.27, 3.021, 20.09], [3.769, 4.094, 24.062], [7.268, 4.093, 24.072], [5.542, 4.26, 20.553], [2.025, 6.581, 25.836], [7.261, 8.424, 20.282], [0.266, 4.097, 24.075], [7.266, 2.62, 25.458], [10.396, 2.865, 16.43], [8.944, 0.25, 22.259], [9.016, 6.58, 25.843], [3.707, 6.708, 21.695], [0.417, 1.592, 21.761], [1.961, 8.007, 21.927], [5.443, 7.947, 21.988], [1.939, 5.548, 22.25], [2.02, 3.772, 25.883], [7.27, 1.367, 23.872], [5.391, 9.41, 20.482], [3.775, 6.622, 23.877], [0.259, 1.371, 23.877], [9.019, 8.023, 22.091], [5.519, 5.211, 24.36], [0.264, 9.342, 24.078], [7.269, 6.62, 23.881], [4.969, 9.996, 15.428], [3.765, 9.342, 24.071], [9.014, 3.771, 25.891], [8.924, 4.349, 20.378], [3.814, 1.644, 21.667], [3.768, 7.873, 25.464], [2.017, 9.412, 20.549], [0.266, 7.875, 25.471], [9.016, 5.212, 24.367], [7.974, 1.977, 17.578], [5.518, 1.328, 25.823], [7.267, 7.872, 25.467], [3.765, 1.367, 23.872], [0.265, 0.152, 20.354], [7.269, 9.339, 24.073], [5.518, 6.578, 25.837], [8.958, 9.494, 20.694], [0.265, 2.624, 25.461], [9.204, 2.78, 21.724], [5.517, 10.456, 24.354], [0.268, 6.623, 23.886], [9.014, 9.023, 25.895], [2.015, 10.459, 24.36], [5.514, 3.77, 25.884], [7.204, 6.963, 21.8], [6.785, 6.937, 17.723], [1.729, 5.577, 15.13], [9.076, 5.429, 22.165], [2.015, 1.332, 25.828], [9.015, 10.46, 24.361], [7.33, 1.711, 21.774], [2.019, 5.213, 24.361], [5.54, 2.821, 22.07], [9.013, 1.329, 25.834], [9.789, 7.431, 17.491], [5.538, 5.48, 22.251], [7.112, 5.295, 17.53], [3.113, 3.893, 16.846], [0.023, 5.735, 19.993], [5.132, 1.87, 13.983], [4.579, 1.154, 15.401], [3.757, 8.181, 20.141], [2.055, 2.62, 21.338], [5.586, 0.242, 22.084], [1.329, 9.551, 14.247], [2.224, 4.029, 19.455], [3.59, 0.152, 20.348], [4.165, 8.746, 17.343], [2.318, 8.908, 15.462], [5.533, 10.236, 18.601], [3.2, 5.269, 15.873], [2.888, 1.3, 15.471], [7.235, 5.558, 20.318], [5.838, 4.334, 18.257], [0.084, 8.148, 20.157], [3.737, 6.593, 16.787], [4.448, 5.03, 14.55], [7.131, 4.972, 15.884], [9.715, 2.074, 17.738], [0.542, 7.076, 18.534], [5.345, 1.933, 16.81], [8.667, 4.772, 18.2], [4.673, 2.439, 19.783], [1.384, 5.737, 17.899], [0.171, 0.051, 14.926], [0.532, 8.278, 13.5]]}, "structure_after_r2SCAN": {"cell_angstrom": [10.5, 10.5, 31.0], "elements": "O Si O Si O O Si Si O Si O Si O O O O Si O O O O Si Si O O O Si O O O O O Si O O O O Si O O O O Si O O Si Si Si O O O Si O O Si O O O O O O Si Si O O O O O Si Si Si Si O O O O O Hf O Hf O Hf O O O O Hf O O O Hf O O O Hf Hf O O O O O Hf O O O Hf O O O O O Hf Hf Hf Hf Hf Hf O O Hf O O O O Hf Hf O Hf O O Hf O Hf O O O O Hf Hf Hf O O O O Tc O O O Tc O O O Tc Na O Na O O Tc O O O O O O O Tc Tc O O O O O O", "tags": "110001111000001110101000011001101010100010010100000011001001111111111100121211121111221212211211111221221222122112122122212212122222111122121211111111111111111111111111111111", "positions_angstrom": [[2.435, 10.484, 12.915], [6.935, 2.209, 11.03], [5.775, 4.204, 5.366], [0.482, 7.724, 6.009], [7.397, 4.171, 7.376], [2.833, 3.786, 9.796], [5.548, 10.363, 10.609], [4.326, 7.995, 11.577], [6.977, 3.462, 12.01], [7.151, 4.893, 5.929], [1.87, 5.605, 8.244], [2.647, 4.184, 8.255], [4.549, 8.046, 6.267], [10.038, 4.964, 7.24], [6.99, 2.61, 9.461], [6.996, 5.302, 10.269], [6.358, 6.612, 9.62], [0.224, 9.252, 5.464], [7.599, 7.654, 9.507], [6.677, 8.81, 7.38], [5.604, 1.332, 11.249], [1.114, 0.074, 5.917], [10.056, 5.0, 5.609], [2.691, 8.866, 8.17], [0.391, 0.531, 7.285], [1.206, 4.763, 11.705], [2.588, 3.929, 11.387], [0.072, 7.45, 7.584], [1.223, 1.496, 5.136], [10.219, 5.801, 9.767], [0.274, 1.145, 11.991], [8.544, 4.627, 5.105], [2.95, 9.532, 9.622], [0.797, 4.043, 5.129], [2.539, 2.39, 11.883], [3.434, 2.932, 5.42], [6.914, 10.118, 9.777], [5.918, 7.465, 6.898], [4.088, 4.281, 7.519], [10.306, 6.548, 5.127], [2.969, 8.373, 10.775], [8.363, 1.619, 7.47], [0.286, 5.98, 8.265], [9.824, 3.325, 10.704], [2.669, 10.062, 5.97], [7.345, 5.005, 11.83], [9.507, 0.617, 8.093], [7.537, 9.067, 8.725], [5.611, 6.534, 8.19], [2.092, 7.518, 5.957], [8.942, 9.605, 8.197], [4.738, 3.371, 6.323], [8.229, 1.346, 11.481], [9.956, 1.093, 9.535], [7.131, 2.637, 7.86], [1.788, 3.089, 7.382], [8.939, 5.34, 12.04], [5.706, 2.26, 7.093], [6.842, 6.506, 5.961], [6.281, 5.733, 12.826], [4.415, 10.199, 9.477], [9.69, 1.736, 10.96], [4.676, 5.639, 13.079], [5.181, 7.056, 10.606], [3.857, 4.655, 12.086], [5.219, 9.329, 11.815], [4.064, 7.15, 12.928], [2.038, 0.218, 10.27], [1.854, 0.942, 11.722], [10.188, 4.849, 11.088], [1.808, 2.898, 5.745], [3.081, 8.616, 6.605], [1.662, 9.12, 18.615], [1.986, 9.717, 26.099], [10.246, 3.657, 19.417], [5.486, 9.714, 26.095], [3.883, 6.003, 20.462], [0.247, 7.448, 22.035], [10.636, 1.466, 17.736], [3.737, 3.317, 25.661], [1.94, 0.862, 22.47], [6.177, 2.222, 18.876], [7.455, 1.195, 20.373], [7.265, 3.718, 20.291], [3.739, 4.787, 24.27], [7.238, 4.785, 24.28], [5.524, 4.937, 20.762], [1.995, 7.274, 26.044], [7.227, 9.108, 20.512], [0.236, 4.79, 24.283], [7.235, 3.312, 25.666], [10.245, 3.866, 16.572], [8.927, 0.95, 22.471], [8.985, 7.273, 26.051], [3.681, 7.391, 21.897], [0.396, 2.25, 21.98], [1.917, 8.692, 22.08], [5.407, 8.639, 22.215], [1.902, 6.234, 22.436], [1.99, 4.465, 26.091], [7.24, 2.06, 24.08], [5.349, 10.088, 20.717], [3.744, 7.315, 24.085], [0.228, 2.064, 24.085], [8.991, 8.72, 22.318], [5.489, 5.904, 24.568], [0.234, 10.035, 24.286], [7.239, 7.313, 24.089], [5.335, 10.443, 15.732], [3.735, 10.035, 24.279], [8.984, 4.464, 26.099], [8.889, 5.039, 20.578], [3.805, 2.323, 21.883], [3.737, 8.566, 25.672], [1.991, 10.106, 20.714], [0.236, 8.568, 25.679], [8.986, 5.905, 24.575], [8.078, 2.549, 17.824], [5.487, 2.021, 26.031], [7.236, 8.565, 25.675], [3.735, 2.06, 24.08], [0.221, 0.846, 20.525], [7.238, 10.032, 24.281], [5.488, 7.271, 26.045], [8.92, 10.178, 20.918], [0.234, 3.317, 25.669], [9.198, 3.466, 21.898], [5.487, 11.149, 24.562], [0.238, 7.316, 24.094], [8.984, 9.716, 26.103], [1.984, 11.152, 24.568], [5.484, 4.463, 26.092], [7.17, 7.648, 22.011], [6.698, 7.636, 17.906], [1.837, 6.195, 15.335], [9.044, 6.12, 22.356], [1.984, 2.025, 26.036], [8.984, 11.152, 24.569], [7.312, 2.408, 21.993], [1.989, 5.906, 24.569], [5.518, 3.523, 22.293], [8.982, 2.022, 26.042], [9.824, 8.004, 17.654], [5.514, 6.171, 22.452], [7.03, 5.987, 17.708], [2.992, 4.336, 16.996], [0.016, 6.417, 20.168], [5.663, 2.194, 14.152], [4.909, 1.577, 15.524], [3.743, 8.844, 20.336], [2.035, 3.287, 21.568], [5.561, 0.936, 22.308], [1.571, 9.749, 14.4], [2.048, 4.846, 19.891], [3.572, 0.82, 20.573], [4.655, 9.094, 17.527], [2.69, 9.201, 15.541], [5.557, 10.89, 18.822], [3.273, 5.655, 15.995], [3.227, 1.679, 15.328], [7.2, 6.247, 20.519], [5.801, 4.989, 18.448], [0.003, 8.813, 20.339], [4.039, 6.899, 16.851], [4.387, 5.141, 14.615], [7.053, 5.647, 16.068], [9.794, 2.904, 17.865], [0.564, 7.759, 18.741], [5.424, 2.51, 16.953], [8.572, 5.471, 18.383], [4.72, 3.058, 20.0], [1.518, 6.48, 18.153], [0.489, 0.312, 15.105], [0.704, 8.435, 13.829]]}, "run_times": ["melt and quench of 2 cells with the learned potential PET-MAD, 64 runs (174 atoms): 2,402 to 5,936 s each on 4 vCPUs (AMD EPYC, Intel Xeon).", "r²SCAN relaxation, 128 runs (174 atoms): 200 to 1,229 s each on 16 vCPUs (AMD EPYC, Intel Xeon).", "HSE06 single point, 3 runs (174 atoms): 1,116 to 1,695 s each on 16 vCPUs (Intel Xeon)."]}